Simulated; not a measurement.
{"formula": "LaInO3", "space_group": "P6_3/mmc", "property": "infrared spectrum", "method": {"name": "r²SCAN, from the harmonic vibrations at Γ and the Born charges", "program": "dft", "known_error": "In our tests of r²SCAN on 200 measured infrared and Raman lines of 41 crystals, half of the frequencies were within 1.6% and nine in ten within 7%, soft ones worst, but no intensity was compared with a measurement."}, "notes": ["By symmetry, the optical modes are A1g + E1g + 3E2g, seen in Raman spectra alone; 3A2u + 3E1u, seen in infrared spectra alone; and 3B1g + 2B2u + 2E2u, seen in neither.", "Only a few kinds of bond are examined in naming a mode's motion, so it may also stretch others.", "The lines are at their harmonic, transverse frequencies. Stability away from Γ wasn't calculated. Intensities are areas, averaged over directions and for a mole of the formula as it's written. A relative one has the largest as 100, and is null where symmetry forbids the line. Brackets give the direction of the field that is absorbed. Only the main shares of the kinetic energy are given.", "The remaining notes are on the crystal's structure and ground state.", "The gap in r²SCAN is typically 20 to 30% too narrow, by our tests."], "values": {"infrared_active_lines": 6, "strongest_line_cm-1": 284, "its_intensity_km_per_mol": 2321, "total_intensity_km_per_mol": 3758, "highest_polar_longitudinal_frequency_cm-1": 631, "lines": [{"frequency_cm-1": 71, "symmetry": "E2u", "relative_intensity": null, "raman_active": false, "kinetic_energy": "La 89%"}, {"frequency_cm-1": 77, "symmetry": "E2g", "relative_intensity": null, "raman_active": true, "kinetic_energy": "In 92%"}, {"frequency_cm-1": 99, "symmetry": "A2u (∥ c)", "relative_intensity": 15, "raman_active": false, "kinetic_energy": "O 51%, La 39%"}, {"frequency_cm-1": 100, "symmetry": "E1u (⊥ c)", "relative_intensity": 0, "raman_active": false, "kinetic_energy": "In 53%, La 42%"}, {"frequency_cm-1": 136, "symmetry": "B2u", "relative_intensity": null, "raman_active": false, "kinetic_energy": "La 96%"}, {"frequency_cm-1": 136, "symmetry": "B1g", "relative_intensity": null, "raman_active": false, "kinetic_energy": "In 74%, O 26%"}, {"frequency_cm-1": 284, "symmetry": "E1u (⊥ c)", "relative_intensity": 100, "raman_active": false, "kinetic_energy": "O 85%"}, {"frequency_cm-1": 289, "symmetry": "A2u (∥ c)", "relative_intensity": 6, "raman_active": false, "kinetic_energy": "O 44%, In 42%"}, {"frequency_cm-1": 290, "symmetry": "E2u", "relative_intensity": null, "raman_active": false, "kinetic_energy": "O 89%"}, {"frequency_cm-1": 322, "symmetry": "B1g", "relative_intensity": null, "raman_active": false, "kinetic_energy": "O 86%"}, {"frequency_cm-1": 334, "symmetry": "E2g", "relative_intensity": null, "raman_active": true, "kinetic_energy": "O 96%"}, {"frequency_cm-1": 349, "symmetry": "E1g", "relative_intensity": null, "raman_active": true, "kinetic_energy": "O 100%"}, {"frequency_cm-1": 394, "symmetry": "E1u (⊥ c)", "relative_intensity": 11, "raman_active": false, "kinetic_energy": "O 94%", "motion": "stretches In–O"}, {"frequency_cm-1": 400, "symmetry": "E2g", "relative_intensity": null, "raman_active": true, "kinetic_energy": "O 96%", "motion": "stretches In–O"}, {"frequency_cm-1": 511, "symmetry": "A2u (∥ c)", "relative_intensity": 30, "raman_active": false, "kinetic_energy": "O 89%", "motion": "stretches In–O"}, {"frequency_cm-1": 590, "symmetry": "B2u", "relative_intensity": null, "raman_active": false, "kinetic_energy": "O 96%", "motion": "stretches In–O"}, {"frequency_cm-1": 592, "symmetry": "A1g", "relative_intensity": null, "raman_active": true, "kinetic_energy": "O 100%", "motion": "stretches In–O"}, {"frequency_cm-1": 635, "symmetry": "B1g", "relative_intensity": null, "raman_active": false, "kinetic_energy": "O 88%", "motion": "stretches In–O"}]}, "structure": {"cell": {"a": 3.837, "c": 12.318}, "sites": [["La", "2a", 0, 0, 0], ["In", "2c", "1/3", "2/3", 0.25], ["O", "2b", 0, 0, 0.25], ["O", "4f", "1/3", "2/3", 0.0818]], "relaxed_in": "r²SCAN", "starting_structure": "a calculated one from the Alexandria database"}, "ground_state": {"method": "r²SCAN", "program": "dft", "energy_above_hull_meV_per_atom": 30, "magnetic_order": "none"}, "notes_on_the_results": {"notes": ["The Born charges, as means over directions and each element's atoms, are 4.07 for La, 3.11 for In and −2.39 for O.", "The remaining notes are on the crystal's structure and ground state.", "The crystal lies 30 meV per atom above another structure of this formula, a measured one (COD 2013696) in space group Pnma."]}, "run_times": {"this_property": ["r²SCAN DFPT Γ-point phonons, permittivity and Born charges with their ground state (10 atoms, 147 k-points, further k-points of its own for the field's response): 23 s on 16 vCPUs (AMD EPYC)."]}}